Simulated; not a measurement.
{"material": "Cmcm ZrSi₂(010) on P-3m1 TiSe₂(0001)", "family": "joints between two conductors", "design": {"substrate": "TiSe2", "film": "ZrSi2", "fit": 1}, "method": "One abrupt interface between two stoichiometric slabs in vacuum, at 0 K, with the film strained to the substrate. Indices are on the axes of each space group's standard setting. Each crystal was relaxed beforehand in r²SCAN+rVV10 in VASP. The learned potential PET-MAD ranked its faces and endings, and with D3 chose the arrangement, and but for magnetic metals and some other magnets set the film's thinning and inner displacements and each slab's far face, which DFT holds as they are. r²SCAN+rVV10 in our DFT code (PAW, 480 eV, dipole correction) relaxed up to 6 Å on each side of the interface, and the same atoms of each slab alone, for up to three pairs of endings. The values are those of the pair with the highest work of separation less the cost of its two cuts, which is the potential's less what the bare slabs gain in DFT.", "check_against_measurements": {"summary": "The works were compared with published values for 30 pairs. The 6 pairs of solid elements, whose values rest on estimated surface energies, were 0.27 J/m² off (root mean square), but the 24 of a metal on a carbide, nitride or boride, mostly measured as liquid drops and then raised by 28% (the median by which the solid metals' calculated surface energies exceed their liquids' measured surface tensions), were 1.3 J/m² too high on average, and their differences hardly beat predicting none (1.15 against 1.26 J/m²). The work functions of 41 faces, nearly all of elements, were 0.31 eV off, and 0.11 eV too low on average. Works between other compounds, and the distance, are unchecked. About a fifth of the library was added after this comparison: most of its magnets, ordered alloys and semimetals, every crystal of over 24 atoms, and those with Pr, Nd or a noble gas.", "properties": {"work of separation": {"bar": "missed, with an error in a change of 1.18 J/m², against a bar of 0.45 and 1.44 for predicting no change", "least_change_taken_as_resolved": "1.45 J/m²"}, "contact potential": {"bar": "missed, with an error in a change of 0.41 eV, against a bar of 0.30 and 0.82 for predicting no change", "least_change_taken_as_resolved": "0.45 eV"}}}, "warnings": ["Nothing tests how far the two crystals would react in time, or whether this interface could be grown. Other faces, endings or oxygen contents can give very different values."], "caution": "Some of these results are doubtful; see the notes after them.", "substrate": {"formula": "TiSe2", "space_group": "P-3m1", "lattice_lengths_A": [3.546, 3.546, 6.074], "face": "(0001)", "cells_in_the_ending": 1, "outer_planes_before_relaxing": "Se, Ti at 1.5 Å", "on_the_relaxed_bare_face": "each element's outermost atom lies at a depth of 0.0 Å for Se and 1.5 Å for Ti", "bare_work_function_eV": 5.5}, "film": {"formula": "ZrSi2", "space_group": "Cmcm", "lattice_lengths_A": [3.682, 14.811, 3.664], "face": "(010)", "cells_in_the_ending": 1, "outer_planes_before_relaxing": "Zr, Si at 0.8 Å, Si at 2.3 Å", "on_the_relaxed_bare_face": "each element's outermost atom lies at a depth of 0.0 Å for Zr and 0.4 Å for Si", "note": "The lattice lengths are the unstrained crystal's, and the bare levels the strained film's.", "bare_work_function_eV": 3.44}, "fit": "5 cells of ZrSi₂(010) on 6 of TiSe₂(0001), with [001] along [11-20], in 65.3 Å² and 96 atoms; the film is strained by +0.1% and −3.2% in the plane and +1.3% along its normal", "values": {"work_of_separation_J_per_m2": 1.96, "shortest_distance_across_A": 2.65, "contact_potential_eV": -2.06}, "standard_errors": {}, "definitions": {"work_of_separation_J_per_m2": "The energy to part the interface into two relaxed slabs, with the film still strained.", "shortest_distance_across_A": "The shortest distance between an atom of the substrate and one of the film.", "contact_potential_eV": "The film's work function less the substrate's, on the bare faces that join."}, "search": ["the learned potential PET-MAD, with D3's dispersion, relaxed 30 placings of 3 pairs of endings, and has a work of separation of 2.11 J/m² for this one", "TiSe₂ ends, before relaxing and in one cell of its face, in Se, Ti at 1.5 Å", "ZrSi₂ ends, before relaxing and in one cell of its face, in Zr, Si at 0.8 Å, Si at 2.3 Å"], "other_endings": ["in the same DFT with ZrSi₂ ending in Si, Zr at 0.8 Å, Si₂ at 2.9 Å, which ranks 0.87 J/m² behind: contact potential −1.16 eV and work of separation 0.98 J/m², with a bare work function of 4.34 eV for ZrSi₂ and Si–Se nearest across (its joined cell's furthest atom, of Si, moved 0.54 Å)"], "bonding": "shortest distance across 2.65 Å (Zr–Se, the film's atom first); contacts within 1.17 times their covalent radii and 0.7 Å of both atoms' shortest: Zr–Se 16.8 per nm² at 2.65–3.22 Å", "structure": {"cell_A": [[3.546, 0.0, 0.0], [0.0, 18.426, 0.0], [0.0, 0.0, 38.4]], "symbols": "Se Ti Se Se Ti Se Se Ti Se Se Ti Se Se Ti Se Se Ti Se Se Ti Se Se Ti Se Se Ti Se Se Ti Se Se Ti Se Se Ti Se Si Si Zr Si Si Zr Si Si Zr Si Si Zr Si Si Zr Si Si Zr Si Si Zr Si Si Zr Si Si Zr Si Si Zr Si Si Zr Si Si Zr Si Si Zr Si Si Zr Si Si Zr Si Si Zr Si Si Zr Si Si Zr Si Si Zr Si Si Zr", "substrate_atoms": 36, "positions_from_the_learned_potential_A": [[1.77, 1.02, 7.15], [3.54, 18.42, 8.67], [3.54, 2.05, 10.19], [1.76, 1.04, 13.33], [3.53, 0.02, 14.81], [3.54, 2.18, 16.47], [3.54, 4.09, 7.15], [1.76, 3.06, 8.67], [1.77, 5.12, 10.19], [3.54, 4.01, 13.16], [1.76, 3.13, 14.71], [1.77, 5.29, 16.18], [1.77, 7.17, 7.15], [3.54, 6.13, 8.67], [3.54, 8.19, 10.19], [1.77, 7.15, 13.03], [3.53, 6.12, 14.48], [3.54, 8.15, 16.13], [3.54, 10.24, 7.15], [1.76, 9.2, 8.67], [1.77, 11.26, 10.19], [3.54, 10.21, 13.04], [1.76, 9.2, 14.53], [1.76, 11.24, 16.08], [1.77, 13.31, 7.15], [3.54, 12.27, 8.67], [3.54, 14.33, 10.19], [1.77, 13.35, 13.09], [3.54, 12.25, 14.5], [3.54, 14.24, 16.18], [3.54, 16.38, 7.15], [1.76, 15.34, 8.67], [1.77, 17.41, 10.19], [3.54, 16.47, 13.19], [1.76, 15.37, 14.61], [1.76, 17.27, 16.29], [1.76, 1.93, 31.25], [3.54, 3.78, 31.23], [3.54, 1.93, 29.04], [1.76, 3.78, 28.3], [3.54, 0.09, 26.72], [1.77, 1.94, 25.9], [1.77, 0.09, 23.76], [3.54, 1.94, 23.73], [3.54, 3.84, 21.59], [1.76, 1.95, 20.99], [3.54, 1.94, 19.46], [1.76, 0.17, 18.57], [1.76, 16.67, 31.25], [3.54, 0.09, 31.23], [3.54, 16.67, 29.04], [1.76, 0.09, 28.3], [3.54, 14.83, 26.72], [1.77, 16.68, 25.9], [1.77, 14.83, 23.76], [3.54, 16.68, 23.73], [3.54, 0.05, 21.62], [1.76, 16.66, 20.69], [3.54, 16.7, 19.15], [1.76, 14.88, 18.27], [1.76, 12.99, 31.25], [3.54, 14.84, 31.23], [3.54, 12.99, 29.04], [1.76, 14.83, 28.3], [3.54, 11.15, 26.72], [1.77, 12.99, 25.9], [1.77, 11.15, 23.76], [3.54, 12.99, 23.73], [3.54, 14.86, 21.6], [1.76, 13.04, 20.78], [3.54, 13.06, 19.21], [1.76, 11.16, 18.7], [1.76, 9.3, 31.25], [3.54, 11.15, 31.23], [3.54, 9.3, 29.04], [1.76, 11.15, 28.3], [3.54, 7.46, 26.72], [1.77, 9.31, 25.9], [1.77, 7.46, 23.76], [3.54, 9.31, 23.73], [3.54, 11.15, 21.6], [1.76, 9.26, 20.81], [3.54, 9.26, 19.23], [1.76, 7.47, 18.27], [1.76, 5.62, 31.25], [3.54, 7.46, 31.23], [3.54, 5.62, 29.04], [1.76, 7.46, 28.3], [3.54, 3.78, 26.72], [1.77, 5.62, 25.9], [1.77, 3.78, 23.76], [3.54, 5.62, 23.73], [3.54, 7.41, 21.58], [1.76, 5.62, 20.54], [3.54, 5.56, 19.01], [1.76, 3.59, 18.33]], "relaxed_positions_A": [[1.77, 1.02, 7.15], [3.54, 18.42, 8.67], [3.54, 2.05, 10.19], [1.76, 1.05, 13.29], [3.54, 0.05, 14.8], [3.54, 2.2, 16.44], [3.54, 4.09, 7.15], [1.76, 3.06, 8.67], [1.77, 5.12, 10.19], [3.54, 4.03, 13.15], [1.76, 3.11, 14.72], [1.76, 5.27, 16.2], [1.77, 7.17, 7.15], [3.54, 6.13, 8.67], [3.54, 8.19, 10.19], [1.76, 7.16, 13.09], [3.54, 6.09, 14.53], [3.54, 8.15, 16.18], [3.54, 10.24, 7.15], [1.76, 9.2, 8.67], [1.77, 11.26, 10.19], [3.54, 10.23, 13.09], [1.76, 9.22, 14.57], [1.76, 11.27, 16.08], [1.77, 13.31, 7.15], [3.54, 12.27, 8.67], [3.54, 14.33, 10.19], [1.76, 13.38, 13.1], [3.54, 12.31, 14.53], [3.54, 14.27, 16.24], [3.54, 16.38, 7.15], [1.76, 15.34, 8.67], [1.77, 17.41, 10.19], [3.54, 16.48, 13.21], [1.76, 15.41, 14.65], [1.77, 17.32, 16.3], [1.76, 1.91, 31.34], [3.54, 3.76, 31.32], [3.54, 1.91, 29.13], [1.76, 3.75, 28.38], [3.54, 0.07, 26.8], [1.76, 1.91, 25.99], [1.76, 0.07, 23.85], [3.54, 1.91, 23.82], [3.54, 3.8, 21.67], [1.76, 1.93, 21.04], [3.54, 1.91, 19.49], [1.76, 0.14, 18.63], [1.76, 16.65, 31.34], [3.54, 0.07, 31.32], [3.54, 16.65, 29.13], [1.76, 0.07, 28.38], [3.54, 14.81, 26.8], [1.76, 16.66, 25.99], [1.76, 14.81, 23.85], [3.54, 16.66, 23.82], [3.54, 0.05, 21.7], [1.76, 16.64, 20.79], [3.54, 16.68, 19.25], [1.76, 14.86, 18.37], [1.76, 12.96, 31.34], [3.54, 14.81, 31.32], [3.54, 12.97, 29.13], [1.76, 14.81, 28.38], [3.54, 11.13, 26.8], [1.76, 12.97, 25.99], [1.76, 11.13, 23.85], [3.54, 12.97, 23.82], [3.54, 14.83, 21.68], [1.76, 12.99, 20.84], [3.54, 13.02, 19.24], [1.76, 11.14, 18.75], [1.76, 9.28, 31.34], [3.54, 11.13, 31.32], [3.54, 9.28, 29.13], [1.76, 11.12, 28.38], [3.54, 7.44, 26.8], [1.76, 9.28, 25.99], [1.76, 7.44, 23.85], [3.54, 9.29, 23.82], [3.54, 11.13, 21.7], [1.76, 9.26, 20.87], [3.54, 9.26, 19.29], [1.76, 7.48, 18.33], [1.76, 5.59, 31.34], [3.54, 7.44, 31.32], [3.54, 5.6, 29.13], [1.76, 7.44, 28.38], [3.54, 3.76, 26.8], [1.76, 5.6, 25.99], [1.76, 3.76, 23.85], [3.54, 5.6, 23.82], [3.54, 7.41, 21.65], [1.76, 5.6, 20.63], [3.54, 5.54, 19.08], [1.76, 3.57, 18.39]], "largest_force_eV_per_A": 0.025}, "notes_on_the_results": {"warnings": ["TiSe₂ has few states at its Fermi level, which its faces, strain or doping can therefore move, and it's calculated without spin–orbit coupling."]}, "run_times": ["structure search with the learned potential PET-MAD and D3 (96 atoms): 128 s on 16 vCPUs (AMD EPYC).", "r²SCAN+rVV10 relaxation of a slab in our DFT code, 5 runs (36 to 96 atoms): 88 to 451 s each on 16 vCPUs (Intel Xeon).", "r²SCAN+rVV10 single point of a slab in our DFT code, 2 runs (96 atoms): 177 to 311 s each on 60 vCPUs (AMD EPYC, Intel Xeon).", "r²SCAN+rVV10 single point of a slab in our DFT code, 3 runs (36 to 60 atoms): 240 to 304 s each on 16 vCPUs (Intel Xeon)."]}